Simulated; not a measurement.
{"fragment": "AlH(CH3)2", "formula": "AlC2H7", "covered_by": "Cl*, 14 in the cell, or 9.6 a nm²", "face": "θ-CuAl₂(001)", "about": "Part of a network of reactions for the thermal atomic layer deposition of CuAl2 on itself. The slab was cut from the crystal at rev-vdW-DF2's lattice (a = 6.044, c = 4.870 Å), and is 7.1 Å thick, with its lowest 55% of atoms held and Al outermost. In rev-vdW-DF2 it had the lowest surface energy of 29 endings of 9 low-index faces that aren't polar, each in its smallest cell, at chemical potentials midway between those of the film's equilibria with its two neighbouring solids. In rev-vdW-DF2's tests of this slab with Cl, CO and an adatom, a finer k-mesh than the energies' moved an energy of adsorption by up to 0.07 eV (5.8%), a wider cell (where the site was the same) by 0.02 eV (1.8%), and more held layers by 0.10 eV (8.0%), where the percentages are of those energies' mean size. The film is taken to be this form of the crystal, though it may grow in another, or be amorphous.", "method": "Plane-wave PAW DFT in our DFT code. rev-vdW-DF2 made the structures and vibrations, from starts that learned potentials proposed, and r²SCAN+rVV10, optB88-vdW and RPBE are single points on those structures. optB88-vdW is close kin to rev-vdW-DF2, so their agreement shows little. RPBE has no dispersion, so it binds large fragments too weakly, to the slab and to each other. A star marks what is adsorbed. Energies are electronic, with no zero-point energy unless they say so. PET-MAD ran with D3 dispersion. The slab is Al64Cu24, with its lowest 48 atoms held, in a cell of 1.46 nm² by 27.5 Å, with a dipole correction. Its k-mesh is 3×3 for structures and 3×3 for energies, which are extrapolated from a Gaussian smearing of 0.2 eV. Each energy had a search for lower electronic states. rev-vdW-DF2's also tested for a magnet, and the other methods have spin only where it found one. In a bond or a structure the slab's atoms are marked (s) and the layer's (l), and z is from the slab's highest atom under the layer alone. Atoms count as bonded within 1.22 times the sum of their covalent radii plus 0.1 Å, and hollows of different stacking aren't told apart. Wavenumbers are with the slab held still, so by the reduced mass the stretch of a bond to one of its atoms is too low, by up to about half where that atom is much the lighter. The layer is held still too, so the stretch of a heavy atom's bond to one of its light atoms can be several times too low. The layer's copies are spectators, and whatever the equation names is added to them. Every structure has that same count, which stay whole on the slab but are arranged anew, and its energy is taken against the layer alone, as its own search arranged it, which needn't be the lowest way. What is added can squeeze the spectators into the rest of a small cell, which can cost more than on a wide face at this coverage. Only a metal atom that is added, bare or in a complex, may bond to spectators, and not if one of its ligands is their like. Any other bond to one counts as another species, and so as another step. Whether such a layer would form, or last at a process's temperature, isn't tested here.", "the_layer_alone_in_rev-vdW-DF2": {"copies_by_their_bonds": {"Cl to 2 Al": 8, "Cl to 1 Al": 5, "Cl to 3 Al": 1}, "it_rebuilds_the_face": "It moves atoms of the slab by up to about 1.7 Å."}, "known_errors": ["Against 9 binding energies of H, O and small molecules on Ru, Rh and Ir, derived from measurements, the mean absolute error was 0.33 eV (29% of the mean size) in rev-vdW-DF2, 0.49 (43%) in r²SCAN+rVV10, 0.33 (29%) in optB88-vdW and 0.29 (25%) in RPBE. In rev-vdW-DF2, all of them were too strong. RPBE's error is mostly that of NH₃ and two alkanes, which it binds too weakly or not at all. In rev-vdW-DF2, 7 differences between them of over 0.2 eV (0.61 on average) were 25% off, and 100% had the right sign. So rev-vdW-DF2 missed our pass mark (0.2 eV and 25%, with differences under 50% off and 85% right in sign). Trends between faces are barely tested. No measured case had a halogen, a precursor or a large ligand, or was on Mo or a compound.", "In all 26 whole reactions that were checked against tabulated enthalpies (of metal halides, carbonyls and RuO₄), all four methods put the way from the gaseous precursor to the film too far uphill, by a mean 1.6 to 1.9 eV a molecule (47% to 57% of the mean size). Their spread doesn't show this error, and how it's shared among the steps is unknown.", "That check is of clean faces. Among spectators only two values were checked, water's binding among O on Ru and CO's barrier to burning among O on Rh (with 0.44 of a layer, against the measured 0.5), and the mean absolute error was 0.18 eV (20% of the mean size) in rev-vdW-DF2, 0.33 (37%) in r²SCAN+rVV10, 0.18 (21%) in optB88-vdW and 0.27 (30%) in RPBE. These are too few for a pass.", "A lower arrangement may exist. A fragment that is no step's reactant has seldom had such a start.", "Of 161 random states and tops on covered faces, a search twice as long from another seed found one lower by over 0.1 eV for 29 (18%), by 1.12 eV at most, and only a higher one for 25. It found one for 1 of the 2 that had none.", "In 14 random cases with no spin in the narrower cells, VASP's r²SCAN+rVV10 gave the saddles' heights over their two ends within 0.008 eV of this program's on average (1.0% of their mean size), and 0.04 eV at worst."], "search": "The learned potential PET-MAD relaxed 112 starts, and then 96 changes to the lowest. The starts brought the free molecule down onto the layer or into a hole in it, or took its poses from the clean face, so a lower form may lie behind a barrier. Some were set aside, as one of the slab's atoms left its site (35 starts); it broke up (3 starts); a spectator rose out of contact with the slab (1 start). Another learned potential relaxed the lowest again. DFT relaxed 6 of the proposed structures.", "reaction": "AlH(CH3)2(g) → AlH(CH3)2*", "its_energy_eV": {"covered": {"rev-vdW-DF2": -1.2, "r²SCAN+rVV10": -1.36, "optB88-vdW": -1.5, "RPBE": -0.37, "range": "1.13 eV, 102% of their mean size (0.30 eV without RPBE)", "signs": "agree"}, "clean": {"rev-vdW-DF2": -1.53, "r²SCAN+rVV10": -1.71, "optB88-vdW": -1.57, "RPBE": -0.97}}, "rise_from_the_clean_face_eV": {"rev-vdW-DF2": 0.33, "r²SCAN+rVV10": 0.35, "optB88-vdW": 0.07, "RPBE": 0.6, "range": "0.53 eV, 157% of their mean size (0.28 eV without RPBE)", "signs": "agree"}, "in_rev-vdW-DF2": {"bonded": "H to 1 Al; Al to a spectator's Cl", "bonded_on_the_clean_face": "Al to 3 Al; H to 1 Al", "bonds_to_the_slab_Å": {"H10–Al(s)": [1.7]}, "own_bonds_Å": {"Al1–C2": 1.95, "Al1–C6": 1.95, "Al1–H10": 1.77}, "bader_charge_e": 0.07, "bader_charges_e": {"Al1": 2.25, "C2": -0.72, "C6": -0.72}, "work_function_eV": {"the_layer_alone": 5.3, "with_it": 5.05}, "wavenumbers_cm-1": "67 76 87 112 128 149 152 209 222 562 569 598 603 651 691 702 715 1183 1188 1395 1399 1402 1404 1719 2929 2935 2988 3011 3021 3050", "to_the_nearest_spectators_Å": ["Al1–Cl(l) 2.38", "H7–Cl(l) 2.75", "H10–Cl(l) 2.99"], "structure_Å": "Al1 0.00 0.00 2.77; C2 -0.44 -1.56 3.87; H3 -0.02 -2.49 3.47; H4 -1.52 -1.70 3.97; H5 -0.02 -1.40 4.88; C6 0.91 1.56 3.52; H7 0.88 2.48 2.93; H8 0.46 1.78 4.50; H9 1.97 1.32 3.70; H10 0.91 -0.48 1.33; Al(s) 1.90 -1.22 0.16; Cl(l) -1.92 0.75 1.58; Cl(l) -0.26 3.48 0.63; Cl(l) 3.83 -1.09 1.24"}, "notes": ["AlH(CH3)2* is bound differently on the clean face (Al to 3 Al; H to 1 Al), so the two faces' values are of unlike states."], "notes_on_the_results": {"doubts": ["AlH(CH3)2*, with the layer, moves an atom of the slab by about 2.08 Å, so it doesn't simply lie on the face as that was cut."]}, "run_times": ["a search for a fragment's layers with the learned potential PET-MAD (108 atoms): 1,717 s on 16 vCPUs (AMD EPYC).", "anneals by molecular dynamics, and relaxations with a learned potential, and not DFT (102 atoms): 121 s on one shared H100.", "relaxations with a learned potential, and not DFT, 2 runs (102 to 112 atoms): 2 s each on one shared H100.", "rev-vdW-DF2 relaxation of a slab in our DFT code, 11 runs (102 to 112 atoms): 93 to 660 s each on 16 vCPUs (AMD EPYC, Intel Xeon).", "rev-vdW-DF2 single point on a slab in our DFT code, with a search for lower electronic states, 5 runs (102 to 112 atoms): 95 to 788 s each on 16 vCPUs (AMD EPYC, Intel Xeon).", "a search for a fragment's poses with the learned potential PET-MAD (98 atoms): 1,267 s on 16 vCPUs (AMD EPYC).", "a search for a fragment's poses among spectators with the learned potential PET-MAD (112 atoms): 1,424 s on 16 vCPUs (Intel Xeon).", "r²SCAN+rVV10 single point on a slab in our DFT code, with a search for lower electronic states, 2 runs (102 to 112 atoms): 221 to 279 s each on 16 vCPUs (AMD EPYC).", "optB88-vdW single point on a slab in our DFT code, with a search for lower electronic states, 2 runs (102 to 112 atoms): 67 to 95 s each on 16 vCPUs (AMD EPYC, Intel Xeon).", "RPBE single point on a slab in our DFT code, with a search for lower electronic states, 2 runs (102 to 112 atoms): 44 to 53 s each on 16 vCPUs (AMD EPYC).", "rev-vdW-DF2 force constants of an adsorbate by finite differences in our DFT code, 2 runs (112 atoms): 1,313 to 3,834 s each on 16 vCPUs (Intel Xeon)."]}